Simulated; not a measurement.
{"property": "XPS core-level shifts at a defect", "host": "rutile GeO₂", "formula": "GeO2", "space_group": "P4_2/mnm", "defect": "Al on a site of Ge next to F on a site of O", "symbol": "Al_Ge–F_O(0)", "charge": 0, "series": ["Core-level shifts of F in rutile GeO₂", "Core-level shifts of Al in rutile GeO₂", "Core-level shifts of the host's atoms around a guest on a site of Ge next to F on a site of O in rutile GeO₂"], "method": "Every value is calculated by DFT, and not measured, in the plane-wave PAW program VASP 6.6.1. The cell has 144 sites, on a lattice from r²SCAN in our DFT code, with one mean-value k-point, a cutoff of 410 eV, a finer grid for the density than usual and the PAW files Al_GW, F, Ge_d_GW and O. The start is the lowest state of this charge in an earlier search of many sites, shapes and spins, in r²SCAN and HSE06. Its relaxation is in the meta-GGA r²SCAN, as a closed shell. That state's bonds, charges and core levels are used to choose at most three atoms, within 5.5 Å of the defect. On that structure, r²SCAN, the screened hybrid HSE06 and the GGA PBEsol give each one's binding energy as the difference of two total energies (ΔSCF), without and with a whole core hole. Its electron leaves the cell, the valence electrons relax, and the atoms and the other core electrons are held. The hole has no spin, and there is no spin–orbit coupling. Such an energy holds a constant of the PAW file, so only its shift is given, from a reference in the same supercell. Our own code aligns each cell with the perfect one by its far atoms' core levels, and takes out the potential of a charged defect's images, as Kumagai and Oba's point charges (Phys. Rev. B 89, 195205) in the crystal's calculated static permittivity. Bader charges are from critic2, with the smooth valence density summed in the whole density's basins, so they can differ from all-electron ones. The warm-ups start from neutral atoms' density, which in a charged cell draws a harmless warning from VASP's mixer (BRMIX).", "definitions": "A positive shift is to a higher binding energy. It's that between two peaks of one sample, with one Fermi level, in the limit of few defects. A defect that moves the Fermi level also moves all the peaks together, which isn't counted. A charged defect's own potential is counted, with no screening by free carriers or by a nearby defect of the other sign. The initial-state part is from the Kohn–Sham core level in the ground state, and the screening part is the rest, which is negative where the electrons screen the hole better than at the reference. The final state is the one that an SCF with a closed shell reached, and there are no satellites, widths or intensities. Few atoms lie beside a dilute defect, so a shift doesn't show that its peak could be seen. A small v is a vacancy.", "lab_check": "This method missed its lab check, whose mark was a mean miss of 25%. On 36 shifts of a host's atom with one or two known bonds changed, r²SCAN's mean miss was 0.63 eV, or 56% of the measured shifts' mean size (59% in HSE06 and 52% in PBEsol). Of the 34 that were measured at 0.3 eV or more, it gave 33 the right sign and 1 almost no shift, but it gave the smaller shift of Si–H in silicon the wrong sign. All are lines of O, C, Si, Ge or As, so no metal's line was checked, and none was measured at a lone defect in a bulk crystal. They are of the same bond at a surface, at an interface or in a film, where its strain, screening and charge differ. Our shift was too large in 13 of the 14 where our defect was charged (mostly O–H), and too small in 15 of the 22 where it was neutral. On 6 shifts between two forms of a guest, mostly in heavily doped or implanted samples, r²SCAN's mean miss was 2.55 eV (89%), with every sign right. Most of that miss is from two shifts in SiO₂ between forms of opposite charge, which it made about 2.5 times too large.", "known_error": "In our tests in r²SCAN, a cell about twice as large moved 35 shifts at 16 charged defects by a mean 0.02 eV (1.5% of their mean size) and at most 0.08, and 12 shifts at 6 neutral ones by a mean 0.04 eV (6%) and at most 0.15, at a deep defect in silicon. A cutoff of 600 eV with harder PAW files for the light elements moved 20 shifts by a mean 0.01 eV (0.7%). Like atoms' core levels in the perfect cells differ by up to 0.04 eV, and mostly by under 0.01, so a shift of under 0.1 eV means little. Searching 61 defects again, with three times the random moves, found a lower state at 7 of their 183 stable charges (4%).", "notes": ["In our tests on a few gas molecules, the frozen core of this PAW file for Al put two Al 2p shifts a mean 0.15 eV (12%) off all-electron ΔSCF's in PySCF."], "lines": [{"line": "F 1s", "atom": "F1", "which": "the defect's own F", "neighbours_in_r²SCAN": "1 Al at 1.94 Å, 2 Ge at 2.01 to 2.08 Å and 1 O at 2.40 Å", "Bader_charge_in_r²SCAN_e": -0.82, "against": "the line of F_O(+1) in the same crystal", "shift_eV": {"r²SCAN": -0.37, "HSE06": -0.4, "PBEsol": -0.34}, "agreement_between_methods": "The three methods agree on the sign. They span 0.06 eV, or 16% of their mean size.", "parts_in_r²SCAN_eV": {"initial_state": -0.61, "screening": 0.24}, "alignment_and_images_included_in_r²SCAN_eV": -0.26, "reference_sites_in_r²SCAN": [{"neighbours": "3 Ge at 2.01 to 2.07 Å and 1 O at 2.40 Å", "Bader_charge_e": -0.77}]}, {"line": "Al 2p", "atom": "Al2", "which": "the defect's own Al", "neighbours_in_r²SCAN": "5 O at 1.82 to 1.90 Å and 1 F at 1.94 Å", "Bader_charge_in_r²SCAN_e": 2.54, "against": "the line of Al_Ge(-1) in the same crystal", "shift_eV": {"r²SCAN": 0.74, "HSE06": 0.75, "PBEsol": 0.71}, "agreement_between_methods": "The three methods agree on the sign. They span 0.04 eV, or 5% of their mean size.", "parts_in_r²SCAN_eV": {"initial_state": 0.7, "screening": 0.04}, "alignment_and_images_included_in_r²SCAN_eV": 0.27, "reference_sites_in_r²SCAN": [{"neighbours": "6 O at 1.88 to 1.92 Å", "Bader_charge_e": 2.54}]}, {"line": "O 1s", "atom": "O5", "which": "the O whose bonds the defect changes most, or one of several such, which is on or near a site of its own, 1.9 Å from the nearest part of the defect", "neighbours_in_r²SCAN": "2 Ge at 1.86 to 1.87 Å and 1 Al at 1.87 Å", "Bader_charge_in_r²SCAN_e": -1.39, "against": "the line of O in the perfect crystal", "shift_eV": {"r²SCAN": -0.39, "HSE06": -0.41, "PBEsol": -0.37}, "agreement_between_methods": "The three methods agree on the sign. They span 0.04 eV, or 10% of their mean size.", "parts_in_r²SCAN_eV": {"initial_state": -0.6, "screening": 0.21}, "alignment_and_images_included_in_r²SCAN_eV": 0.0, "reference_sites_in_r²SCAN": [{"neighbours": "3 Ge at 1.88 to 1.91 Å", "Bader_charge_e": -1.29}]}], "structure_in_r²SCAN": {"shape": "One F lies on a 3-fold site of O, with 1 Al at 1.94 Å, 2 Ge at 2.01 to 2.08 Å and 1 O at 2.40 Å. One Al lies on a 6-fold site of Ge, with 5 O at 1.82 to 1.90 Å and 1 F at 1.94 Å. Those two atoms are 1.94 Å apart.", "largest_force_eV_per_Å": 0.02, "triplet_above_the_closed_shell_at_this_structure_and_k_point_eV": 3.29, "nearest_and_most_shifted_atoms": {"columns": "atom, x, y and z (Å from the defect's middle), Bader charge (e), and initial-state shift (eV; Al 2p, F 1s, Ge 2p and O 1s) from its own site in the perfect crystal, or for one of the defect's own atoms from its reference", "rows": ["F1 -0.450 0.450 0.732 -0.82 -0.61", "Al2 0.451 -0.450 -0.732 +2.54 +0.70", "O3 1.271 -1.270 -2.140 -1.40 -0.59", "O4 1.245 -1.245 0.761 -1.38 -0.28", "O5 -0.451 0.451 -2.104 -1.39 -0.60", "O6 1.738 0.946 -0.670 -1.37 -0.46", "O7 -0.945 -1.738 -0.670 -1.37 -0.46", "Ge8 0.491 -0.491 2.245 +2.59 +0.34", "Ge9 -1.923 1.923 0.752 +2.58 +0.34", "O10 -0.953 2.653 -0.654 -1.28 +0.16", "O11 -2.653 0.953 -0.654 -1.28 +0.16", "O12 1.725 0.936 2.184 -1.29 +0.13", "O13 -0.936 -1.725 2.184 -1.29 +0.13", "O14 -0.947 2.644 2.165 -1.28 +0.21", "O15 -2.644 0.947 2.165 -1.28 +0.21", "Ge16 0.398 -0.398 -3.528 +2.58 -0.20", "O17 -3.203 3.203 0.755 -1.31 +0.31"]}, "references": {"Al_Ge(-1)": "One Al lies on a 6-fold site of Ge, with 6 O at 1.88 to 1.92 Å.", "F_O(+1)": "One F lies on a 3-fold site of O, with 3 Ge at 2.01 to 2.07 Å and 1 O at 2.40 Å."}, "primitive_cell_Å": ["0.0000 0.0000 2.8701", "4.4116 0.0000 0.0000", "0.0000 4.4116 0.0000"], "supercell_matrix": [[3, 0, 2], [-3, 2, 0], [-3, 0, 2]], "nearest_image_Å": 12.3}, "run_times": ["r²SCAN relaxation in VASP, with core levels and a triplet's single point, 3 runs (144 atoms): 639 to 1,005 s each on 16 vCPUs (AMD EPYC, Intel Xeon).", "r²SCAN relaxation of the perfect cell in VASP, with core levels (144 atoms): 446 s on 16 vCPUs (AMD EPYC).", "r²SCAN single point in VASP, and its Bader charges in critic2, 4 runs (144 atoms): 325 to 471 s each on 16 vCPUs (AMD EPYC, Intel Xeon).", "r²SCAN single points without a core hole and with each, in VASP, from a semilocal warm-up, 4 runs (144 atoms): 344 to 1,000 s each on 16 vCPUs (AMD EPYC, Intel Xeon).", "HSE06 single point without a core hole, in VASP, from a semilocal warm-up, 4 runs (144 atoms): 967 to 1,718 s each on 16 vCPUs (AMD EPYC, Intel Xeon).", "HSE06 single point with a core hole, in VASP, from a semilocal warm-up, 6 runs (144 atoms): 853 to 1,484 s each on 16 vCPUs (AMD EPYC, Intel Xeon).", "PBEsol single points without a core hole and with each, in VASP, from a semilocal warm-up, 4 runs (144 atoms): 307 to 531 s each on 16 vCPUs (AMD EPYC, Intel Xeon).", "PBEsol single point without a core hole, in VASP, from a semilocal warm-up (144 atoms): 263 s on 16 vCPUs (AMD EPYC)."]}